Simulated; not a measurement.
{"formula": "Na3Y2NpS6", "space_group": "C2/m", "property": "Bader charges", "method": {"name": "r²SCAN, with Bader's analysis of the density", "program": "our DFT code", "known_error": "In our tests on over 100 crystals, our DFT code's and VASP's mean charges of an element differed by 0.01 e in the median, and by about 0.3 e at most, in perchlorates, where our DFT code's match a calculation with all the electrons."}, "notes": ["A Bader charge is not an oxidation state: in a salt it's usually smaller, and in an alloy it also counts how the atoms share the space.", "Our own script averages the atoms' charges, and gives any maximum of the density on a bond between two like atoms of a non-metal or metalloid to those atoms.", "The values leave out spin–orbit coupling.", "The remaining notes are on the crystal's structure and ground state.", "A partly filled 5f shell has several states in r²SCAN, and a calculation can end in one that is up to 0.1 eV per atom above the lowest, with another gap and another ranking of the magnetic orders.", "The ground state's moments on neptunium are the spins alone, without the orbital moments that spin–orbit coupling brings. The real moments on neptunium, and their order, may be quite different, or they may vanish.", "r²SCAN puts the filled 5f levels of neptunium too high and the empty ones too low, so the real gap may be much wider than r²SCAN's.", "With spin–orbit coupling a gap in r²SCAN is usually too narrow, so it needn't be nearer the real one than the gap without.", "r²SCAN can choose the wrong magnetic order, or give one to a crystal that really has none."], "caution": "The crystal's structure or ground state is in some doubt; see the notes after the results.", "structure": {"cell": {"a": 6.965, "b": 12.051, "c": 7.017, "beta": 109.26}, "sites": [["Na", "2a", 0, 0, 0], ["Na", "4g", 0, 0.3329, 0], ["Y", "4h", 0, 0.1661, 0.5], ["Np", "2d", 0, 0.5, 0.5], ["S", "4i", 0.237, 0, 0.7309], ["S", "8j", 0.2469, 0.3302, 0.7297]], "relaxed_in": "r²SCAN", "starting_structure": "a calculated one from the Alexandria database"}, "values": {"mean_charges_e": {"Na": 0.87, "Y": 2.03, "Np": 1.89, "S": -1.42}, "mean_basin_volumes_Å3": {"Na": 9.4, "Y": 14.5, "Np": 20.7, "S": 33.4}}, "ground_state": {"method": "r²SCAN", "program": "our DFT code", "energy_above_hull_meV_per_atom": 2, "magnetic_order": "antiferromagnetic"}, "notes_on_the_results": {"notes": ["The remaining notes are on the crystal's structure and ground state.", "The ground state's band edges weren't searched for again with spin–orbit coupling, so its gap with that may be too wide."]}, "run_times": {"this_property": ["Our DFT code, r²SCAN single point with Bader charges, with its SCF unconverged (48 atoms, 48 k-points, spin-polarised): 22 min on 16 vCPUs (Intel Xeon).", "Our DFT code, r²SCAN single point with Bader charges (48 atoms, 48 k-points, spin-polarised): 44 min on 32 vCPUs (Intel Xeon).", "Together these used 29 vCPU-hours."]}}